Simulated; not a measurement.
{"formula": "CaTa4O11", "space_group": "P6_322", "property": "an insulator's optical gap, which is its quasiparticle gap less the exciton's binding", "method": {"name": "G₀W₀ with the Bethe–Salpeter equation, starting from the crystal as relaxed in r²SCAN", "program": "dft", "as_run": ["Optical gap by G₀W₀ and the Bethe–Salpeter equation, in the DFT code, from r²SCAN's states on its structure from r²SCAN. Spin–orbit coupling, phonons and the ions' screening are left out."], "by_quantity": ["optical gap: G₀W₀ and the Bethe–Salpeter equation, for the lowest exciton, which may be dark or indirect; estimated for the indirect exciton, with the direct one at 5.00 eV"], "in_general": "The lowest singlet exciton's binding energy is taken off G₀W₀'s gap from r²SCAN, which copper can make 1 eV too low. Spin–orbit coupling, phonons and the ions' screening are left out. The result missed 45 measured optical gaps above 3 eV by 0.4 eV on average, against HSE06's 0.8. It was 0.3 eV too high in d⁰ and f⁰ oxides under 5 eV, probably partly because our basis is incomplete, and averaged 0.3 too low above 5 eV. The DFT code calculates the quasiparticle levels and solves the equation. Our own scripts extrapolate both in k-points and basis, subtract the binding from the gap, and use the Wannier–Mott formula for an exciton that is too wide.", "caveats": ["No parameter was fitted to measurement, but r²SCAN is G₀W₀'s usual start here because it came nearest to measured gaps in tests, which may have included this crystal."]}, "notes": ["Optical gap by G₀W₀ and the Bethe–Salpeter equation, in the DFT code, from r²SCAN's states on its structure from r²SCAN. Spin–orbit coupling, phonons and the ions' screening are left out."], "structure": {"cell": {"a": 6.222, "c": 12.287}, "sites": [["Ca", "2c", "1/3", "2/3", 0.25], ["Ta", "2d", "1/3", "2/3", 0.75], ["Ta", "6g", 0.6414, 0, 0], ["O", "4f", "1/3", "2/3", 0.034], ["O", "6g", 0.2457, 0, 0], ["O", "12i", 0.0545, 0.4343, 0.6557]], "relaxed_in": "r²SCAN", "starting_structure": "a measured one from the Crystallography Open Database"}, "values": {"optical_gap_by_G₀W₀_and_the_Bethe–Salpeter_equation_in_eV": "4.9 (estimated for the indirect exciton, with the direct one at 5.00 eV)", "energy_of_the_lowest_direct_exciton_by_G₀W₀_and_the_Bethe–Salpeter_equation_in_eV": 5, "excess_of_the_least_direct_gap_over_the_band_gap_by_G₀W₀_before_the_exciton_in_eV": 0.1, "binding_energy_of_the_exciton_that_the_optical_gap_counts_in_eV": 0.57, "band_gap_by_G₀W₀_before_the_exciton_in_eV": 5.47, "is_found_to_have_a_dark_or_weak_lowest_exciton_with_no_bright_line_within_0.4_eV_(counted_as_no_if_its_brightness_isn't_calculated)": false}, "notes_on_the_results": {"notes": ["Band gap by G₀W₀: 5.47 eV, indirect, from A to a point near k = (0.32, 0.32, 0.2). The least direct gap is 5.57 eV, at a point near k = (0, 0, 0.25). Here k is in the reciprocal axes of the conventional cell.", "On r²SCAN's bands, all moved by one shift, the equation binds the lowest singlet exciton by 0.64 eV below the least direct gap, with an electronic permittivity of 4.42 in the random-phase approximation, after numerical corrections to the 0.58 and 0.58 eV that meshes of 32 and 75 k-points give. On G₀W₀'s own levels, by a run on a coarse mesh, that becomes 0.57 eV.", "The lowest singlet (2 states alike) is dark, with an oscillator strength under 0.0001 per nm³. It sets the optical gap all the same, since it can still absorb a little, by itself or with a phonon. The first bright line lies about 33 meV above it.", "Optical gap: 4.90 eV, with a numerical error of about 0.09 eV. That is an estimate of the indirect exciton's energy. Only the direct exciton is calculated, which lies at 5.00 eV, and the indirect one is taken to be bound as strongly. A compact exciton gains less from an indirect gap, so the real edge may lie somewhat higher. Light makes an indirect exciton only with a phonon, so absorption begins weakly.", "Spin–orbit coupling narrows r²SCAN's gap by 0.21 eV, which isn't included."], "on_the_method": {"caveats": ["Optical gap: 4.90 eV, with a numerical error of about 0.09 eV. That is an estimate of the indirect exciton's energy."], "uncertainty_of_the_calculation": {"optical gap": "0.09 eV"}}}, "run_times": {"this_calculation": ["G₀W₀@r²SCAN quasiparticle energies with their ground state, 2 runs (32 atoms, 4 k-points): 39 s (1,063 bands, 100 eV screening cutoff) and 66 s (1,190 bands, 105 eV screening cutoff) on 4 vCPUs.", "G₀W₀@r²SCAN quasiparticle energies with their ground state, 2 runs (32 atoms): 65 s (4 k-points, 2,166 bands, 165 eV screening cutoff) and 2.3 min (18 k-points, 1,063 bands, 100 eV screening cutoff) on 16 vCPUs (AMD EPYC).", "G₀W₀@r²SCAN quasiparticle energies with their ground state (32 atoms, 4 k-points, 4,105 bands, 260 eV screening cutoff): 3.1 min on 60 vCPUs (Intel Xeon).", "r²SCAN single point with band energies, 3 runs (32 atoms): from 24 s (32 k-points, bands at 4 k-points) to 42 s (108 k-points, bands at 1 k-point) on 4 vCPUs, summing to 99 s.", "r²SCAN single point with band energies, 2 runs (32 atoms, 108 k-points): 10 s (bands at 8 k-points) and 20 s (bands at 53 k-points) on 16 vCPUs (AMD EPYC).", "r²SCAN DFPT permittivity and Born charges with their ground state (32 atoms, 32 k-points, 32-point k-mesh for the field's response in a reduced basis): 1.9 min on 16 vCPUs (AMD EPYC).", "BSE@r²SCAN singlet and triplet excitons with their ground state and RPA screening, 4 runs (32 atoms, 30 valence and 12 conduction bands, 331 empty bands in the screening, 50 eV screening cutoff): from 47 s (18 k-points) to 3.2 min (75 k-points) on 16 vCPUs (AMD EPYC), summing to 7.6 min.", "BSE@r²SCAN singlet and triplet excitons with their ground state and RPA screening (32 atoms, 18 k-points, 65 valence and 47 conduction bands, 1,079 empty bands in the screening, 110 eV screening cutoff): 3.9 min on 32 vCPUs (AMD EPYC).", "BSE@G₀W₀@r²SCAN singlet exciton with its quasiparticle energies and ground state (32 atoms, 32 k-points, 30 valence and 12 conduction bands, 935 empty bands in the screening, 100 eV screening cutoff): 20 min on 16 vCPUs (AMD EPYC).", "r²SCAN+SOC single point with band energies (32 atoms, 32 k-points, with a search for the band edges over many further k-points): 40 s on 16 vCPUs (AMD EPYC).", "Together these used 15 vCPU-hours."]}}